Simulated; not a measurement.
{"formula": "Nd3Ga3Ge2O10S3", "space_group": "P-62c", "property": "an insulator's quasiparticle gap, as photoemission measures it", "method": {"name": "G₀W₀, starting from the crystal as relaxed in r²SCAN", "program": "dft", "settings": {"start": "PBE"}, "as_run": ["G₀W₀ from PBE, by the DFT code, on the structure that r²SCAN relaxed in the DFT code, with the screening's full dependence on frequency and without spin–orbit coupling or phonons."], "by_quantity": ["band gap: G₀W₀ from PBE"], "in_general": "One step of many-body perturbation theory corrects a starting functional's band edges for screened exchange and correlation. Excitons, phonons and spin–orbit coupling, which usually lower absorption edges, are left out. Started from r²SCAN it averaged 0.1 eV above 24 simple solids' measured gaps, and started from HSE06 0.3, scattering by 0.2. From r²SCAN, shallow filled d levels left gaps too narrow, by 1.4 eV in CuCl and 0.5 in ZnO, probably partly because our basis is incomplete. The DFT code calculates the quasiparticle levels. Our own scripts extrapolate them in plane waves and k-points, interpolate the corrections onto the crystal's denser bands, and for heavy atoms may estimate spin–orbit coupling from its effect in r²SCAN.", "caveats": ["One step of GW depends on its start. From PBE it usually leaves gaps too narrow, most with shallow filled d levels, or where it more than doubles PBE's gap.", "The starting structure is from Yan et al., Dalton Transactions, 2025, doi:10.1039/d5dt01100k, with one misprinted coordinate corrected.", "Our PAW files hold the 4f electrons of Nd in the core, as those of a trivalent ion, so its 4f moments and levels are left out unless a method treats that shell by name."]}, "notes": ["G₀W₀ from PBE, by the DFT code, on the structure that r²SCAN relaxed in the DFT code, with the screening's full dependence on frequency and without spin–orbit coupling or phonons.", "The 4f electrons of Nd are held in the core, so this is the gap between the other bands, and any 4f level inside it is missed. There is no harder PAW file with that core, so every run has the usual one for Nd."], "values": {"band_gap_by_G₀W₀_from_PBE_in_eV": 5.0, "least_direct_gap_by_G₀W₀_from_PBE_in_eV": null, "excess_of_the_least_direct_gap_over_the_band_gap_by_G₀W₀_from_PBE_in_eV": null}, "structure": {"cell": {"a": 10.06, "c": 7.357}, "sites": [["Nd", "6h", 0.0305, 0.3857, 0.25], ["Ga", "6g", 0.8096, 0, 0], ["Ge", "4f", "1/3", "2/3", 0.0065], ["O", "2c", "1/3", "2/3", 0.25], ["O", "6g", 0.1778, 0, 0], ["O", "12i", 0.159, 0.5034, 0.5371], ["S", "6h", 0.0203, 0.6917, 0.25]], "relaxed_in": "r²SCAN", "starting_structure": "a measured one, from a paper's table"}, "notes_on_the_results": {"notes": ["Band gap by G₀W₀: 5.00 eV. Whether it is direct is left open, since the calculated cell is nearly 2 copies of a smaller one, whose bands it folds together.", "In PBE, G₀W₀'s two edge states lie 3.22 eV apart. With bare exact exchange in place of PBE's exchange and correlation they would lie 11.8 eV apart, so screening takes back 6.8 eV. The quasiparticles' weights Z are 0.77 at the top and 0.81 at the bottom.", "Convergence: 12 k-points, with the screening and the empty bands cut off at 100 eV, give an unconverged 4.82 eV. Extrapolating the mesh, from 6 and 12 points, changes that by 0.00 eV. Extrapolating the basis, by runs with harder PAW files and cutoffs of up to 260 eV on a coarser mesh, and by a remainder that is fitted to higher cutoffs in small cells, changes it by +0.17 eV. The numerical error is about ±0.06 eV, mostly from the basis."], "on_the_method": {"caveats": ["The numerical error is about ±0.06 eV, mostly from the basis."], "uncertainty_of_the_calculation": {"band gap": "0.06 eV"}}}, "run_times": {"this_calculation": ["G₀W₀@PBE quasiparticle energies with their ground state, 4 runs (42 atoms): from 9.0 min (2 k-points, 1,778 bands, 105 eV screening cutoff) to 34 min (2 k-points, 3,306 bands, 165 eV screening cutoff) on 16 vCPUs (AMD EPYC), summing to 94 min.", "G₀W₀@PBE quasiparticle energies with their ground state (42 atoms, 2 k-points, 1,642 bands, 100 eV screening cutoff): 9.5 min on 4 vCPUs (AMD EPYC).", "G₀W₀@PBE quasiparticle energies with their ground state (42 atoms, 2 k-points, 6,341 bands, 260 eV screening cutoff): 60 min on 60 vCPUs (AMD EPYC).", "r²SCAN single point with band energies (42 atoms, 3×3×3 k-mesh, bands at 4 k-points): 27 s on 16 vCPUs (Intel Xeon).", "Together these used 86 vCPU-hours."]}}